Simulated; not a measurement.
{"formula": "NbMoIr2", "space_group": "P4/mmm", "property": "optical response and colour of a metal", "method": {"name": "r²SCAN", "program": "dft", "known_error": "In our tests on 21 metals, its reflectance near 633 nm missed the measured one by 4 percentage points in the median, but by 19 to 28 in copper, TiN and AuAl₂, and in an earlier test by 38 in VN."}, "notes": ["The spectrum is that of independent particles, without local fields or spin–orbit coupling. The free electrons' damping isn't calculated, but taken as 0.1 eV. The transitions between bands are smeared by 0.1 eV, and their lifetimes, which would smooth peaks and dips, are left out.", "A reflectance is a flat surface's at normal incidence, and the colour is that of its mirror reflection in daylight. They and ε are means over polarisations. The film is free-standing and has that mean ε, and the sunlight is AM1.5G. The sphere is far smaller than the wavelength, and a value for a range is a mean over photon energy. The dip is the lowest clear local minimum from 390 to 750 nm, and its place is only rough.", "The lowest plasmon is taken as the first energy at which ε₁ rises through zero with an ε₂ under 2, or under 5 if that zero is sharp. The strongest peak of energy loss can lie far higher. Over 8 eV ε₁ often grazes zero, so the plasmon can be many eV wide, and another zero could have counted. Its energy hasn't been tested against measurement."], "structure": {"cell": {"a": 3.956, "c": 3.902}, "sites": [["Nb", "1a", 0, 0, 0], ["Mo", "1c", 0.5, 0.5, 0], ["Ir", "2e", 0, 0.5, 0.5]], "relaxed_in": "r²SCAN", "starting_structure": "a calculated one from the Alexandria database"}, "values": {"unscreened_plasma_energy_of_free_electrons_eV": 7.7, "least_unscreened_plasma_energy_over_polarisations_eV": 7.57, "polarisation_of_plasmon_and_onset": "none, as they are those of the mean ε", "lowest_plasmon_eV": 13.35, "interband_onset_eV": null, "reflectance_percent": {"450 nm": 59, "550 nm": 58, "633 nm": 57, "650 nm": 57}, "permittivity_at_633_nm": {"ε1": 4.7, "ε2": 29}, "dip_in_reflectance": {"wavelength_nm": 740, "reflectance_percent": 54}, "interband_ε2": {"0.5 eV": 32, "0.75 eV": 23, "1 eV": 20, "1.25 eV": 24, "1.5 eV": 22, "2 eV": 28, "3 eV": 29, "5 eV": 14}, "colour_CIELAB": {"L*": 81, "a*": -1, "b*": -1, "C*": 1}, "sunlight_absorbed_by_an_opaque_piece_percent": 35, "daylight_through_a_10_nm_film_percent": 14, "width_of_hyperbolic_range_eV": 0.0, "absorption_of_a_small_sphere_in_water_um2_per_um3": {"400 to 700 nm": 8.3, "700 to 1350 nm": 5.0}, "mean_interband_ε2_from_800_to_2500_nm": 23}, "ground_state": {"method": "r²SCAN", "program": "dft", "energy_above_hull_meV_per_atom": 28, "magnetic_order": "none"}, "notes_on_the_results": {"notes": ["The free electrons' plasma energy is 7.70 eV (7.8 across c and 7.6 along c). The mean ε₁ first rises through zero at 1.54 eV, but with an ε₂ of 24 that is too damped to count as a plasmon. The lowest zero that is sharp, or has little loss, is the plasmon at 13.35 eV.", "Up to 8 eV, the mean ε₂ of the transitions between bands has a local peak of 30 at 2.9 eV. It is already over 1 at 0.3 eV, the lowest energy that is looked at, so no onset is given. A clear window, in which it stays under 1 just above the plasmon, is looked for only where the plasmon lies under 5 eV.", "At 633 nm, by axis, ε is 2.4 + 34i across c and 9.3 + 20i along c. Depending on the polarisation, it reflects 61% across c and 49% along c, a contrast of 12 points.", "Between 0.5 and 5 eV, a small sphere of it in water absorbs with its most prominent peak at 1.56 eV, where its cross-section for each volume is 7.3 μm² per μm³ and ε is −1.2 + 16i for the polarisation that absorbs most. By 5 eV that cross-section has risen further, to 36. The sphere's plasmon needs ε₁ near −3.5 and a small ε₂.", "From 2.81 eV to 3.20 eV, ε₁ is negative for one polarisation and positive for another, and that is the widest of several such stretches. But to count as hyperbolic it has to be larger in size than ε₂ in both, and no such range is 0.05 eV wide. Within that stretch it comes nearest at 3.03 eV, where ε is −3.5 + 30i across c and 3.2 + 28i along c."]}, "run_times": {"this_property": ["r²SCAN single point with independent-particle optics (4 atoms, 972 k-points, 72 bands, k·p interpolation between the k-points): 37 s on 4 vCPUs (AMD EPYC)."]}}